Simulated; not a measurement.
{"material": "rock-salt MgO with 4 Y for Mg and 2 Mg vacancies in 16 formula units, in the lowest arrangement found, stress-free", "wanted": "its permittivity, soft modes and gap, as a capacitor's dielectric", "series": ["rock-salt MgO with 4 M for Mg and 2 Mg vacancies in 16 formula units, in the lowest arrangement found, stress-free: M changes", "rock-salt MgO with n times 2 Y for Mg and 1 Mg vacancy, in the lowest arrangement found, stress-free: the share changes"], "method": "Plane-wave PAW DFT in VASP 6.6.1 (a patched build, r10), at 0 K and without spin, in a neutral periodic cell, Mg₁₀Y₄O₁₆. It has a cutoff of 600 eV, mostly the GW potentials, a correction for Pulay stress, and 16 k-points, moved a quarter of a step off Γ. The learned potential PET-MAD relaxed all 218 distinct arrangements of the added and missing atoms. It then searched for distortions from 222 shaken starts, and PBEsol relaxed its lowest 2 minima and went on from the lowest. The arrangements had two searches, of which the second and longer favoured symmetric ones, and replaced the first only if PBEsol put it 3 meV per formula unit lower. Each functional relaxed the atoms and the lattice itself, and went on downhill wherever a vibration at Γ was unstable, alone or with a strain, whose stiffness was taken from the learned potential. So only distortions with this cell's period were tried. Force constants are by central differences: along all 87 directions in PBEsol, and along the soft and polar ones (12 in r²SCAN+rVV10 and 9 in the LDA) in the others, with PBEsol's between the rest. Optical permittivities and Born charges are by perturbation theory, which VASP doesn't have for meta-GGAs. So each permittivity that is labelled r²SCAN+rVV10 has that functional's structure and forces, but PBEsol's optical part and Born charges on that structure. For fields of 1 MV/cm, the atoms are relaxed at fixed strain under the field's forces on their zero-field Born charges, with the symmetry that the field leaves. Gaps are on a finer mesh through Γ. A hybrid's is for the r²SCAN+rVV10 structure, as PBEsol's gap there plus the hybrid's change from it on a coarse mesh. The dielectric-dependent hybrid is PBE0 with its share of exact exchange set to 1 over PBEsol's mean optical permittivity there.", "definitions": "Permittivities are relative and at fixed strain, for one domain with classical ions at 0 K, and have no part from moving walls, hopping defects or carriers. a, b and c are the conventional axes of the ideal rock-salt structure, as this cell deforms them. Where it shears them, values along a, b and c are along the three perpendicular directions that lie nearest to them. A mean is a third of the trace. A numerical range is for every force constant being 0.1 eV/Å² stiffer or softer, and a permittivity is given as over a value where a direction that carries a dipole is too flat to resolve. The permittivity between two fields is the change in electric displacement over the change in field, each applied to the relaxed cell. An axis's soft mode is the lowest transverse vibration that gives at least a tenth of the ions' permittivity along it, or else the one that gives most. Where several give about a tenth, a slight change in the forces can change which that is. A negative frequency is an imaginary one. A polar distortion is one that allows a polarisation which the ions on their ideal sites wouldn't, and may be only a dopant's off-centring. Shifts are from the nearest ideal sites, less the anions' mean shift. Their polarisation has no part from the electrons, and includes that of the atoms that move around a dopant or vacancy, which isn't ferroelectricity. Space groups hold within 0.012 Å, and coordinations are Hoppe's effective ones. A cell's framework is the bonds of the cations on Mg's sites, up to 1.3 times each one's mean length. The cell counts as its phase while it keeps most of the ideal framework's bonds, gains few others, and keeps roughly its shape, so it may be tilted, distorted, or rebuilt around a dopant.", "known_errors": ["Against measurements, where the first method is judged by marks that were set beforehand. In these checks alone, a cell with any polar distortion counts as having a 1/ε of 0, since none of the measured crystals is ferroelectric.", "1/ε of rock-salt oxides at room temperature, in r²SCAN+rVV10, PBEsol and the LDA: 4 values are off by a mean 20%, 32% and 29%, or with signs −18%, −32% and −27% (mark 20%). That passes.", "1/ε between undoped oxides or their axes, in r²SCAN+rVV10, PBEsol and the LDA: 20 changes are off by 23%, 24% and 26% of their mean size (mark 50%); the sign is right in 20, 20 and 20 of 20 (mark 80%). That passes. Scored again afterwards, with each polar cell's own permittivity: 20 changes are off by 24%, 26% and 26% of their mean size; the sign is right in 20, 19 and 20 of 20.", "1/ε with doping or alloying, in rutile, perovskites and MgO, where Al in rutile has only a sign, in r²SCAN+rVV10, PBEsol and the LDA: 7 changes are off by 132%, 122% and 136% of their mean size (mark 50%); the sign is right in 8, 5 and 7 of 10 (mark 80%). That misses. Scored again afterwards, with each polar cell's own permittivity: 7 changes are off by 62%, 72% and 63% of their mean size; the sign is right in 8, 6 and 7 of 10.", "The permittivity in a field has no check against measurements for such oxides.", "Undoped oxides' soft modes at room temperature, in r²SCAN+rVV10, PBEsol and the LDA: 11 values are off by a mean 17%, 27% and 15%, or with signs −14%, −27% and −9% (mark 15%). That misses.", "Undoped oxides' lattice constants at room temperature, in r²SCAN+rVV10, PBEsol and the LDA: 12 values are off by a mean 0.2%, 0.3% and 1.2%, or with signs −0.2%, −0.3% and −1.2% (mark 0.5%). That passes.", "Undoped oxides' optical permittivity, which for the first method is PBEsol's on its structure, in r²SCAN+rVV10, PBEsol and the LDA: 7 values are off by a mean 15%, 16% and 15%, or with signs 15%, 16% and 15% (mark 10%). That misses.", "Undoped oxides' gaps, mostly optical ones, in HSE06, the dielectric-dependent hybrid, r²SCAN+rVV10, PBEsol and the LDA: 18 values are off by a mean 8%, 6%, 29%, 42% and 40%, or with signs −2.6%, 3.0%, −29%, −42% and −40% (mark 10%); 11 changes are off by 38%, 20%, 38%, 48% and 43% of their mean size (mark 50%); the sign is right in 10, 11, 10, 9 and 10 of 11 (mark 80%). That passes.", "Measured films of about Mg₁₃Be₃O₁₆ have a permittivity of 18 (Lee and others), nearly twice MgO's, which this method misses: r²SCAN+rVV10 gives about 9.6, against MgO's 9.5.", "A finer k-mesh moved a soft mode's force constant by up to 0.1 eV/Å² in rutile, anatase and SrTiO₃, which is about 3% of a permittivity of 100, and 30% of one of 1,000. Equivalent axes can differ by as much. Four cases were repeated whole on finer meshes, which moved their gaps by under 1%.", "In the first 63 repeats in Quantum ESPRESSO, with other potentials, PBEsol's 1/ε differed by a median 3%. Soft crystals differed more: KTaO₃'s permittivity was about 330 here and 2,500 there, and BaO's 109 and 75.", "A doped cell is one arrangement, and not an average over them. So the arrangement, and the cell's shape, can decide the sign of a change, and of a trend with the share.", "The learned potential slightly favours polar forms. Of the first 135 cells that were searched again from another seed, two ended lower, by 1 and 4 meV per formula unit. "], "static_permittivity_along_a_b_c": {"r²SCAN+rVV10": [30.6, 11.1, 30.6], "PBEsol": [29.0, 11.5, 29.0], "LDA": [27.7, 11.1, 27.7]}, "mean_static_permittivity": {"r²SCAN+rVV10": 24.1, "PBEsol": 23.2, "LDA": 22.1}, "principal_static_permittivities": {"r²SCAN+rVV10": [11.1, 28.9, 32.3], "PBEsol": [11.5, 27.7, 30.3], "LDA": [11.0, 26.0, 29.3]}, "optical_permittivity_along_a_b_c": {"PBEsol on the r²SCAN+rVV10 structure": [3.63, 3.6, 3.63], "PBEsol": [3.63, 3.6, 3.63], "LDA": [3.6, 3.56, 3.6]}, "along c (the most polarisable axis in PBEsol)": {"static_permittivity's_numerical_range": {"r²SCAN+rVV10": [28.3, 33.6], "PBEsol": [27.2, 31.2], "LDA": [25.9, 29.8]}, "permittivity_between_fields_of_±1_MV_per_cm": {"r²SCAN+rVV10": 29.8, "PBEsol": 28.6, "LDA": 27.2}, "polarisation_gained_in_each_field_uC_per_cm2": {"r²SCAN+rVV10": [2.51, 2.59], "PBEsol": [2.44, 2.44], "LDA": [2.31, 2.33]}, "energy_stored_in_each_field_J_per_cm3": {"r²SCAN+rVV10": [1.23, 1.28], "PBEsol": [1.22, 1.21], "LDA": [1.15, 1.16]}}, "soft_mode_along_a_b_c_per_cm": {"r²SCAN+rVV10": [93, 407, 93], "PBEsol": [98, 272, 98], "LDA": [100, 279, 100]}, "its_share_of_the_ions'_permittivity": {"r²SCAN+rVV10": [0.19, 0.1, 0.19], "PBEsol": [0.14, 0.13, 0.14], "LDA": [0.15, 0.12, 0.15]}, "the_cell's_lowest_and_highest_optical_vibration_per_cm": {"PBEsol": [98, 677]}, "gap_eV": {"r²SCAN+rVV10": 4.54, "PBEsol": 3.95, "LDA": 3.9, "HSE06": 5.6, "dielectric-dependent hybrid": 6.61}, "dielectric-dependent_hybrid's_share_of_exact_exchange": 0.276, "space_group": {"r²SCAN+rVV10": "C2, barely polar", "PBEsol": "C2, barely polar", "LDA": "C2, barely polar"}, "a_b_c_A": {"r²SCAN+rVV10": [4.458, 4.291, 4.458], "PBEsol": [4.467, 4.295, 4.467], "LDA": [4.418, 4.258, 4.418]}, "angles_deg": {"r²SCAN+rVV10": [91.4, 89.7, 91.4], "PBEsol": [91.2, 89.7, 91.2], "LDA": [91.4, 89.7, 91.4]}, "volume_per_formula_unit_A3": {"r²SCAN+rVV10": 21.3, "PBEsol": 21.42, "LDA": 20.76}, "mean_polar_shift_of_Mg_along_a_b_c_A": {"r²SCAN+rVV10": [0.005, 0.0, -0.005], "PBEsol": [0.005, 0.0, -0.005], "LDA": [0.005, 0.0, -0.005]}, "polarisation_of_the_ions'_shifts_by_formal_charges_uC_per_cm2": {"r²SCAN+rVV10": 0.2, "PBEsol": 0.4, "LDA": 0.3}, "what_explains_them_in_r²SCAN+rVV10": {"by_element": {"Y": {"mean_bond_A": 2.24, "shortest_bond_A": 2.124, "coordination": 5.6, "largest_shift_A": 0.32, "mean_PBEsol_born_charge_along_a_b_c_e": [3.69, 3.68, 3.69]}, "Mg": {"mean_bond_A": 2.117, "shortest_bond_A": 1.984, "coordination": 5.5, "largest_shift_A": 0.12, "mean_PBEsol_born_charge_along_a_b_c_e": [2.03, 2.04, 2.03]}, "O": {"largest_shift_A": 0.38, "mean_PBEsol_born_charge_along_a_b_c_e": [-2.19, -2.19, -2.19]}}, "framework's_bonds": {"ideal": 84, "lost": 0, "new": 0}, "valence_edge": {"over_the_mean_potential_at_the_oxygen_cores_eV": 121.45, "elements'_shares": {"O": 0.96}}, "conduction_edge": {"over_the_mean_potential_at_the_oxygen_cores_eV": 125.99, "elements'_shares": {"Y": 0.88, "O": 0.1}}}, "changes": {"from": "rock-salt MgO, stress-free", "1000 over the mean static permittivity": {"r²SCAN+rVV10": -64.2, "PBEsol": -55.9, "LDA": -61.1, "methods_agree_on_the_sign": "yes"}, "the permittivity between fields of ±1 MV/cm along the most polarisable axis": {"r²SCAN+rVV10": 20.33, "PBEsol": 18.5, "LDA": 17.8, "methods_agree_on_the_sign": "yes"}, "the gap, in eV": {"r²SCAN+rVV10": -1.21, "PBEsol": -0.7, "LDA": -1.14, "HSE06": -1.06, "dielectric-dependent hybrid": -1.5, "methods_agree_on_the_sign": "yes"}}, "r²SCAN+rVV10_structure": {"cell_A": [[4.416, 4.18, 4.416], [4.389, 4.29, -4.499], [-4.525, 4.4, -4.525]], "fractional_positions": {"Y": "0.2407 0.0049 0.7583; 0.5044 0.0049 0.4868; 0.7991 0.4923 0.7714; 0.4586 0.4923 0.9863", "Mg": "0.9936 0.2525 0.2525; 0.0001 0.9862 0.0109; 0.9994 0.5127 0.4855; 0.5039 0.2525 0.7450; 0.2379 0.5127 0.2518; 0.2393 0.7501 0.4862; 0.7637 0.9862 0.2529; 0.7451 0.2599 0.4951; 0.5020 0.7461 0.2520; 0.7606 0.7501 0.0138", "O": "0.9932 0.0192 0.4716; 0.9820 0.2524 0.7280; 0.9933 0.4987 0.0469; 0.5293 0.9786 0.0101; 0.2422 0.9786 0.2613; 0.5013 0.5006 0.4947; 0.9992 0.7516 0.2492; 0.2580 0.4987 0.7044; 0.2474 0.2551 0.4974; 0.5156 0.2524 0.2696; 0.7377 0.0192 0.7592; 0.5024 0.7452 0.7524; 0.2558 0.7499 0.0243; 0.7482 0.5006 0.2547; 0.7518 0.2465 0.0018; 0.7443 0.7499 0.4758"}}, "run_times": ["a search with the learned potential PET-MAD (30 atoms): 213 s on 16 vCPUs (AMD EPYC).", "a search with the learned potential PET-MAD (30 atoms): 279 s on 32 vCPUs (AMD EPYC).", "PBEsol relaxation in VASP, 3 runs (30 atoms): 100 to 176 s each on 32 vCPUs (Intel Xeon).", "PBEsol forces on displaced atoms in VASP, 6 runs (30 atoms): 545 to 768 s each on 32 vCPUs (AMD EPYC, Intel Xeon).", "r²SCAN+rVV10 relaxation in VASP (30 atoms): 870 s on 32 vCPUs (Intel Xeon).", "PBEsol permittivity and Born charges by perturbation theory in VASP, 2 runs (30 atoms): 577 to 580 s each on 32 vCPUs (AMD EPYC).", "r²SCAN+rVV10 forces on displaced atoms in VASP, 6 runs (30 atoms): 388 to 677 s each on 32 vCPUs (AMD EPYC, Intel Xeon).", "r²SCAN+rVV10 relaxation under constant forces in VASP, 2 runs (30 atoms): 652 to 837 s each on 32 vCPUs (AMD EPYC).", "r²SCAN+rVV10 levels on a fine mesh in VASP (30 atoms): 197 s on 32 vCPUs (Intel Xeon).", "PBEsol relaxation under constant forces in VASP, 2 runs (30 atoms): 196 to 225 s each on 32 vCPUs (AMD EPYC, Intel Xeon).", "PBEsol levels on a fine mesh in VASP, 2 runs (30 atoms): 143 to 168 s each on 32 vCPUs (AMD EPYC).", "LDA relaxation in VASP (30 atoms): 194 s on 32 vCPUs (Intel Xeon).", "LDA forces on displaced atoms in VASP (30 atoms): 525 s on 32 vCPUs (AMD EPYC).", "LDA permittivity and Born charges by perturbation theory in VASP (30 atoms): 663 s on 32 vCPUs (Intel Xeon).", "LDA relaxation under constant forces in VASP, 2 runs (30 atoms): 117 to 120 s each on 32 vCPUs (AMD EPYC, Intel Xeon).", "LDA levels on a fine mesh in VASP (30 atoms): 146 s on 32 vCPUs (AMD EPYC).", "HSE06 single point in VASP (30 atoms): 980 s on 32 vCPUs (AMD EPYC).", "dielectric-dependent hybrid single point in VASP (30 atoms): 566 s on 32 vCPUs (AMD EPYC)."]}